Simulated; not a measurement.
{"formula": "YSnF7", "space_group": "P2_1/c", "property": "doping limits", "method": {"name": "r²SCAN supercells of the charged native defects, at one k-point, corrected for their size, and set against HSE06's band edges", "program": "VASP 6.6.1, with our DFT code for the band edges and the permittivity, and pydefect 0.10.1 for the correction", "known_error": "Where two crystals' limits differed by 0.75 eV or more, the one with the lower value had reached the higher measured carrier density in 26 of 26 p-type pairs, mostly against three oxides, and 36 of 47 n-type ones, and in wide gaps the limits can be too hopeful by 0.7 eV or more."}, "notes": ["The limits are from vacancies of Y, Sn and F; the vacancy of a whole SnF₆ ion; interstitial Y, Sn and F; the antisites F on Y, F on Sn, Y on F, Sn on F, Sn on Y and Y on Sn. Of the sites of F, only three were calculated. Net charges are in brackets, with any spin. With its electrons paired, each is taken at its usual charges, or, if it has none, at growing charges of both signs, up to one that is too great for it, and beyond 4 only as far as its ions' full charges lead. Unpaired electrons are tried where one of those states has a level for them. A listed state needn't be the defect's stable one anywhere in the gap, and at a high charge may include carriers that the host traps beside it. No molecular ion was calculated as an interstitial. The supercell has 72 atoms, and its images lie 10.5 Å apart. There, at one mean-value k-point, away from Γ, VASP relaxed 106 defect structures with PBEsol, and then, with r²SCAN, each defect's best at each charge that it held. A relaxation stops, often at its first step in the second functional, once it is predicted to gain under 4 meV more in the first or 8 meV in the second, and that gain is counted. One that runs out of steps may have up to 50 meV left. The size correction (after Kumagai and Oba) uses a static permittivity of 5.8 to 6.6 by axis.", "A limit is the Fermi level at which the first of these native defects costs nothing, and says nothing of whether a dopant dissolves or is shallow. The growth may be as rich in F as the element is at 0 K, and isn't limited by the hot gas.", "The remaining notes are on the crystal's structure and ground state.", "The gap of a halide in r²SCAN is typically 25 to 35% too narrow, by our tests."], "caution": "Some of these results are doubtful; see the notes after them.", "values": {"host_band_gap_eV": 7.67, "p_type_limit_above_valence_band_eV": 0.47, "n_type_limit_below_conduction_band_eV": 1.3, "growth_for_these_limits": "the best for each doping", "are_only_lower_bounds": true}, "structure": {"cell": {"a": 8.868, "b": 5.563, "c": 11.966, "beta": 117.62}, "sites": [["Y", "4e", 0.1866, 0.2416, 0.2654], ["Sn", "4e", 0.2719, 0.7433, 0.0431], ["F", "4e", 0.0226, 0.7415, 0.9462], ["F", "4e", 0.0327, 0.5864, 0.7332], ["F", "4e", 0.2558, 0.5448, 0.1741], ["F", "4e", 0.2723, 0.0252, 0.1426], ["F", "4e", 0.2782, 0.055, 0.4553], ["F", "4e", 0.2908, 0.5492, 0.4171], ["F", "4e", 0.479, 0.2268, 0.3605]], "relaxed_in": "r²SCAN", "starting_structure": "a calculated one from the Materials Project"}, "ground_state": {"method": "r²SCAN", "program": "our DFT code", "energy_above_hull_meV_per_atom": 0, "magnetic_order": "none"}, "notes_on_the_results": {"notes": ["Aligned by the mean electrostatic potential, HSE06's valence-band top lies 1.08 eV below r²SCAN's, and its conduction-band bottom 0.35 eV above r²SCAN's, whose gap is 6.24 eV with the supercell's settings. These values leave out spin–orbit coupling, which hardly changes the ground state's gap. The chemical potentials are bounded by the crystal's competing phases, calculated in our DFT code with r²SCAN at 0 K. Any lower form of its own formula is ignored.", "p-type limit: 0.47 eV, counted from the valence-band top into the gap. With the Fermi level there, the SnF₆ vacancy (2+) and Sn on Y (+) cost nothing. This is in the growth that favours p-type doping most, with chemical potentials, counted from the elements at 0 K, of −18.01 eV for Y, −13.65 eV for Sn and 0.00 eV for F, in equilibrium with F₂.", "In that growth, with the Fermi level at the valence-band top, the formation energies, in the order in which the donors would pin it, are −0.94 eV for the SnF₆ vacancy (2+), −0.47 eV for Sn on Y (+), −0.76 eV for interstitial Y (3+), −0.16 eV for the F vacancy (+), −0.14 eV for Y on F (4+), 0.29 eV for interstitial F (+), 1.45 eV for interstitial Sn (4+), 3.06 eV for Sn on F (5+), 4.04 eV for Sn on F (4+, spin 1/2), 3.58 eV for Y on F (3+, spin 1/2), 3.65 eV for interstitial Sn (3+, spin 1/2), 5.26 eV for Sn on F (3+), 3.88 eV for interstitial Y (2+, spin 1/2), 2.19 eV for F on Y (+, spin 1/2), 4.91 eV for interstitial Sn (2+), 6.89 eV for Y on F (2+), 9.62 eV for Sn on F (2+, spin 1/2), 10.12 eV for interstitial Sn (+, spin 1/2), 11.82 eV for Y on F (+, spin 1/2) and 13.13 eV for Sn on F (+). For F on Sn (+) and a lower form of Sn on F (5+) there is only a rough estimate from PBEsol, by which each would pin the Fermi level later. Around the SnF₆ vacancy (2+), its 6 nearest Y (at first 4.05 to 4.24 Å away) move about 0.1 Å outwards, counted from where the ion's middle was.", "n-type limit: 1.30 eV, counted from the conduction-band bottom into the gap. With the Fermi level there, interstitial F (−) costs nothing. This is in the growth that favours n-type doping most, with chemical potentials, counted from the elements at 0 K, of −8.32 eV for Y, −0.88 eV for Sn and −3.21 eV for F, in equilibrium with solid YF₃ from the Materials Project and solid Sn₃F₈ from the Materials Project.", "In that growth, with the Fermi level at the conduction-band bottom, the formation energies, in the order in which the acceptors would pin it, are −1.30 eV for interstitial F (−), −1.19 eV for Y on Sn (−), −1.07 eV for Sn on Y (−), −0.68 eV for the F vacancy (−), −0.83 eV for the Y vacancy (3−), −0.32 eV for Sn on F (3−), −0.26 eV for F on Y (4−), 0.07 eV for the Sn vacancy (4−), 0.90 eV for Sn on F (2−, spin 1/2), 2.35 eV for F on Y (3−, spin 1/2), 1.50 eV for Sn on F (−), 3.34 eV for the Y vacancy (2−, spin 1/2), 6.34 eV for F on Sn (3−), 5.84 eV for F on Y (2−), 10.12 eV for F on Sn (2−, spin 1/2) and 10.92 eV for F on Y (−, spin 1/2). For a lower form of F on Y (4−), a lower form of F on Sn (3−), F on Sn (5−), Y on F (2−), Y on F (4−) and a lower form of Sn on F (−) there is only a rough estimate from PBEsol, by which each would pin the Fermi level later. Interstitial F (−) has 1 Sn at 2.07 Å, 1 Y at 2.31 Å and 2 F at 2.34 to 2.43 Å, and one F atom has moved 0.9 Å away from it.", "HSE06 often falls short in a gap this wide. DD-RSH-CAM, a hybrid whose exact exchange follows the crystal's screening in r²SCAN, puts the band edges 12.0 eV apart, by our DFT code and without spin–orbit coupling. With its edges in place of HSE06's, the same defects would give a p-type limit of 3.57 eV and an n-type limit of 2.53 eV. That can't be trusted across so large a difference, but the limits from HSE06 are probably too hopeful.", "F on Y (2+) is left out, since it doesn't hold that charge here, and takes electrons from the valence band or from distant atoms. F on Sn (3+), F on Sn (2+), the Sn vacancy (3−), F on Sn (−) and F on Sn (4−) are left out, since each gave no energy, so a limit may in truth lie deeper in the gap. Whether a defect holds a charge was tested only in PBEsol or r²SCAN, so a state that is left out might be held with the Fermi level between r²SCAN's band edge and HSE06's. The p-type limit lies beyond r²SCAN's own band edge, so such a state could pin the Fermi level sooner. One of the runs for each of F on Y (2+), F on Sn (+), Y on F (4+) and F on Sn (5−) gave no usable energy, so a cheaper form may have been missed.", "A self-trapped hole in the perfect crystal, which isn't counted here, costs nothing with the Fermi level 1.95 eV above the valence-band top, so by this method it pins the Fermi level there first.", "A self-trapped electron in the perfect crystal, which isn't counted here, costs nothing with the Fermi level 1.49 eV below the conduction-band bottom, so by this method it pins the Fermi level there first."]}, "run_times": {"this_property": ["Our DFT code, r²SCAN single point (36 atoms, 24 k-points): 19 s on 4 vCPUs (Intel Xeon).", "Our DFT code, HSE06 single point (36 atoms, 12 k-points): 1.7 min on 16 vCPUs (Intel Xeon).", "Our DFT code, r²SCAN single point with band energies (36 atoms, 48 k-points, bands at 4 k-points): 18 s on 16 vCPUs (Intel Xeon).", "Our DFT code, r²SCAN DFPT Γ-point phonons, permittivity and Born charges with their ground state (36 atoms, 24 k-points, further k-points of its own for the field's response): 2.0 min on 16 vCPUs (AMD EPYC).", "pydefect, finite-size charge corrections, 131 runs: 1 to 3 s each on 4 vCPUs, summing to 5.3 min.", "Our DFT code, r²SCAN DFPT permittivity and Born charges with their ground state (36 atoms, 24 k-points, further k-points of its own for the field's response): 40 s on 16 vCPUs (AMD EPYC).", "Our DFT code, RPA@r²SCAN dielectric matrix at one q-point with its ground state (36 atoms, 2 k-points, 2,182 empty bands, 100 eV screening cutoff): 4.5 min on 16 vCPUs (Intel Xeon).", "Our DFT code, DD-RSH-CAM single point (36 atoms, 12 k-points): 2.3 min on 16 vCPUs (Intel Xeon).", "Its runs, timed or not, include those on the perfect crystal, and any on an element, but not those behind its hull of competing phases."]}}